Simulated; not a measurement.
{"fragment": "H", "formula": "H", "covered_by": "H*, 20 in the cell, or 11.4 a nm²", "face": "Mo(110)", "about": "Part of a network of reactions for the thermal atomic layer deposition of Mo on itself. The slab was cut from the crystal at rev-vdW-DF2's lattice (a = 3.149 Å), and is 6.7 Å thick, with its lowest 50% of atoms held. In rev-vdW-DF2's tests of this slab with Cl, CO and an adatom, a finer k-mesh than the energies' moved an energy of adsorption by up to 0.03 eV (1.5%), a wider cell (where the site was the same) by 0.02 eV (0.8%), and more held layers by 0.02 eV (0.9%), where the percentages are of those energies' mean size. ", "method": "Plane-wave PAW DFT in our DFT code. rev-vdW-DF2 made the structures and vibrations, from starts that learned potentials proposed, and r²SCAN+rVV10, optB88-vdW and RPBE are single points on those structures. optB88-vdW is close kin to rev-vdW-DF2, so their agreement shows little. RPBE has no dispersion, so it binds large fragments too weakly, to the slab and to each other. A star marks what is adsorbed. Energies are electronic, with no zero-point energy unless they say so. PET-MAD ran with D3 dispersion. The slab is Mo100, with its lowest 50 atoms held, in a cell of 1.75 nm² by 20 Å, with a dipole correction. Its k-mesh is 2×2 shifted for structures and 3×3 for energies, which are extrapolated from a Gaussian smearing of 0.2 eV. Each energy had a search for lower electronic states. rev-vdW-DF2's also tested for a magnet, and the other methods have spin only where it found one. In a bond or a structure the slab's atoms are marked (s) and the layer's (l), and z is from the slab's highest atom under the layer alone. Atoms count as bonded within 1.22 times the sum of their covalent radii plus 0.1 Å, and hollows of different stacking aren't told apart. Wavenumbers are with the slab held still, so by the reduced mass the stretch of a bond to one of its atoms is too low, by up to about half where that atom is much the lighter. The layer is held still too, so the stretch of a heavy atom's bond to one of its light atoms can be several times too low. The layer's copies are spectators, and whatever the equation names is added to them. Every structure has that same count, which stay whole on the slab but are arranged anew, and its energy is taken against the layer alone, as its own search arranged it, which needn't be the lowest way. What is added can squeeze the spectators into the rest of a small cell, which can cost more than on a wide face at this coverage. Only a metal atom that is added, bare or in a complex, may bond to spectators, and not if one of its ligands is their like. Any other bond to one counts as another species, and so as another step. Whether such a layer would form, or last at a process's temperature, isn't tested here.", "the_layer_alone_in_rev-vdW-DF2": {"copies_by_their_bonds": {"H to 3 Mo": 20}}, "known_errors": ["Against 9 binding energies of H, O and small molecules on Ru, Rh and Ir, derived from measurements, the mean absolute error was 0.33 eV (29% of the mean size) in rev-vdW-DF2, 0.49 (43%) in r²SCAN+rVV10, 0.33 (29%) in optB88-vdW and 0.29 (25%) in RPBE. In rev-vdW-DF2, all of them were too strong. RPBE's error is mostly that of NH₃ and two alkanes, which it binds too weakly or not at all. In rev-vdW-DF2, 7 differences between them of over 0.2 eV (0.61 on average) were 25% off, and 100% had the right sign. So rev-vdW-DF2 missed our pass mark (0.2 eV and 25%, with differences under 50% off and 85% right in sign). Trends between faces are barely tested. No measured case had a halogen, a precursor or a large ligand, or was on Mo or a compound.", "That check is of clean faces. Among spectators only two values were checked, water's binding among O on Ru and CO's barrier to burning among O on Rh (with 0.44 of a layer, against the measured 0.5), and the mean absolute error was 0.18 eV (20% of the mean size) in rev-vdW-DF2, 0.33 (37%) in r²SCAN+rVV10, 0.18 (21%) in optB88-vdW and 0.27 (30%) in RPBE. These are too few for a pass.", "A lower arrangement may exist. A fragment that is no step's reactant has seldom had such a start.", "Of 161 random states and tops on covered faces, a search twice as long from another seed found one lower by over 0.1 eV for 29 (18%), by 1.12 eV at most, and only a higher one for 25. It found one for 1 of the 2 that had none.", "In 14 random cases with no spin in the narrower cells, VASP's r²SCAN+rVV10 gave the saddles' heights over their two ends within 0.008 eV of this program's on average (1.0% of their mean size), and 0.04 eV at worst."], "search": "The learned potential PET-MAD relaxed 56 starts, and then 32 changes to the lowest. Another learned potential relaxed the lowest again. DFT relaxed 4 of the proposed structures.", "reaction": "0.5 H2(g) → H*", "its_energy_eV": {"covered": {"rev-vdW-DF2": -0.73, "r²SCAN+rVV10": -0.84, "optB88-vdW": -0.68, "RPBE": -0.58, "range": "0.26 eV, 37% of their mean size (0.16 eV without RPBE)", "signs": "agree"}, "clean": {"rev-vdW-DF2": -0.7, "r²SCAN+rVV10": -0.81, "optB88-vdW": -0.67, "RPBE": -0.58}}, "rise_from_the_clean_face_eV": {"rev-vdW-DF2": -0.02, "r²SCAN+rVV10": -0.02, "optB88-vdW": -0.01, "RPBE": 0.0, "range": "0.02 eV, of values near zero (0.01 eV without RPBE)", "signs": "too near zero to tell"}, "in_rev-vdW-DF2": {"bonded": "H to 3 Mo", "bonded_on_the_clean_face": "H to 3 Mo", "bonds_to_the_slab_Å": {"H1–Mo(s)": [1.91, 2.02, 2.02]}, "bader_charge_e": -0.43, "work_function_eV": {"the_layer_alone": 4.84, "with_it": 4.84}, "wavenumbers_cm-1": "803 824 1235", "to_the_nearest_spectators_Å": ["H1–H(l) 2.73", "H1–H(l) 2.73", "H1–H(l) 2.74"], "structure_Å": "H1 0.00 0.00 1.07; Mo(s) 1.45 0.90 -0.03; Mo(s) -0.37 -1.66 -0.02; Mo(s) -1.29 0.90 -0.01; H(l) 0.92 -2.57 1.06; H(l) -0.91 2.57 1.07; H(l) -2.74 0.01 1.06"}, "notes": ["Some of the clean face's values are from a cell of another width."], "run_times": ["a search for a fragment's layers with the learned potential PET-MAD (142 atoms): 2,122 s on 16 vCPUs (AMD EPYC).", "anneals by molecular dynamics, and relaxations with a learned potential, and not DFT (120 atoms): 104 s on one shared H100.", "relaxations with a learned potential, and not DFT, 2 runs (120 to 121 atoms): 1 to 2 s each on one shared H100.", "rev-vdW-DF2 relaxation of a slab in our DFT code, 8 runs (120 to 121 atoms): 68 to 83 s each on 16 vCPUs (AMD EPYC).", "rev-vdW-DF2 single point on a slab in our DFT code, with a search for lower electronic states, 4 runs (120 to 121 atoms): 41 to 400 s each on 16 vCPUs (AMD EPYC).", "a search for a fragment's poses with the learned potential PET-MAD (101 atoms): 42 s on 16 vCPUs (AMD EPYC).", "a search for a fragment's poses among spectators with the learned potential PET-MAD (121 atoms): 149 s on 16 vCPUs (AMD EPYC).", "r²SCAN+rVV10 single point on a slab in our DFT code, with a search for lower electronic states, 2 runs (120 to 121 atoms): 221 to 226 s each on 16 vCPUs (AMD EPYC).", "optB88-vdW single point on a slab in our DFT code, with a search for lower electronic states, 2 runs (120 to 121 atoms): 71 to 83 s each on 16 vCPUs (AMD EPYC).", "RPBE single point on a slab in our DFT code, with a search for lower electronic states, 2 runs (120 to 121 atoms): 53 to 72 s each on 16 vCPUs (AMD EPYC).", "rev-vdW-DF2 force constants of an adsorbate by finite differences in our DFT code (121 atoms): 156 s on 16 vCPUs (AMD EPYC)."]}